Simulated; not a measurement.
{"material": "amorphous SiO₂/largely crystalline HfO₂ with an oxide layer of 75% In and 25% Mg", "family": "dipole layers between amorphous silica and largely crystalline hafnia", "design": {"dopant": "Mg", "codopant": "In", "share": 75}, "added_cations_1e14_per_cm2": {"In": 5.44, "Mg": 1.81}, "method": "Learned potentials made this structure. NEP89 quenched the two films, and PET-MAD relaxed them, and then, with every mass set to 25 u, melted the middle of the stack at 5000 K, held it at 3200 K for 4.5 ps, cooled it to 1400 K in 9 ps and then to 100 K, and relaxed it. r²SCAN at 500 eV (PAW, Γ point, dipole correction) then relaxed it for up to 12 steps, towards 0.12 eV/Å. Atoms tagged 0 stayed where the potentials put them, and those tagged 2 moved as one body. The undoped stacks' and crystalline oxides' values were calculated beforehand in the DFT code, with the same PAW files. A threshold shift is the vacuum step of a blank, which is the same stack with a layer of HfO₂, less this stack's.", "check_against_measurements": "This method missed its check: for six elements, differences between mean shifts were 0.32 V off, where 0.25 was allowed and predicting no change gives 0.44. That supports a large change's direction, and not its size. The other quantities are unchecked. No measured shift was compared for In.", "limits": "There is no silicon channel, gate metal or fixed charge, and the layer was put at the interface by hand. The potentials have no explicit long-range electrostatics. PET-MAD's energies favour large dipoles more than r²SCAN's do, so it probably exaggerates differences between layers. The slab's free faces can set its gap. The melt's height is fixed by an assumed volume for each oxide, which the added thickness mostly repeats.", "note": "This is one small glass. Its step scatters from glass to glass by 0.6 to 1.2 V, depending on the layer, so only the mean of many is a prediction. A state's shares are as the DFT code divides it among the atoms, and another division would give other shares.", "zero_of_the_shifts": "The blank only adds HfO₂ to HfO₂, which should shift nothing, yet its vacuum step lies 0.26 ± 0.05 V from that of the stack with no layer, for an unknown cause. So the zero of these shifts is unsure by about that much, and those from the blank were mostly more negative than the measured ones.", "threshold_shift_of_all_cells_V": {"mean": -0.276, "standard_error": 0.065, "cells": 128, "mean_from_the_stack_with_no_layer": -0.012}, "r2SCAN": {"vacuum_step_hafnia_less_silica_eV": -2.622, "slab_gap_eV": 3.204, "highest_filled_state_shares": {"O": 0.95, "Si": 0.02, "Hf": 0.01, "In": 0.02, "Mg": 0.0}, "lowest_empty_state_shares": {"O": 0.56, "Si": 0.02, "Hf": 0.08, "In": 0.32, "Mg": 0.02}, "threshold_shift_V": 1.102, "largest_force_left_eV_per_angstrom": 0.118, "dopants": {"In": {"effective_coordination_number": 4.58, "oxygen_bond_angstrom": 2.126, "share_of_its_oxygens_on_Si": 0.36, "share_of_its_oxygens_on_Hf": 0.64}, "Mg": {"effective_coordination_number": 4.59, "oxygen_bond_angstrom": 2.044, "share_of_its_oxygens_on_Si": 0.3, "share_of_its_oxygens_on_Hf": 0.7}}, "Si_O_Si_bridges": 42, "oxygens_on_one_Si": 12, "O_O_bonds": 0}, "structure_from_the_learned_potentials": {"cell_angstrom": [10.5, 10.5, 29.0], "elements": "O Si O Si O O O Si O O Si Si O O Si Si O Si O Si O O O O O O Si O O Si Si O Si O O O O O O O O O Si O Si Si Si Si O O O O O O O O Si Si O O O O Si Si O O Si O O O O Si O O Hf O Hf O O O O O O O Hf Hf O Hf O O O O O O O O O O O Hf O Hf O O O Hf Hf O Hf O Hf O O O O Hf O O O O O Hf Hf Hf O Hf O Hf O O O O O Hf Hf O Hf Hf Hf O Hf O Hf O In O O O O O O Mg In In O O In In O In O Mg O", "tags": "1001101011100111000101100011100111001000000110010111100010001011001111101211211111111112221221112222222121112221222121212221111122212112222111221111111111111111111", "positions_angstrom": [[6.007, 0.838, 11.37], [8.084, 5.656, 6.655], [2.458, 1.23, 7.852], [2.373, 0.198, 11.526], [4.091, 6.003, 9.924], [4.621, 7.228, 5.56], [2.52, 2.906, 9.894], [8.967, 0.831, 7.24], [4.239, 6.577, 12.335], [6.421, 8.885, 10.834], [3.082, 3.107, 11.393], [7.81, 8.662, 6.857], [7.625, 8.585, 8.49], [8.245, 7.017, 10.482], [3.184, 6.072, 11.281], [7.848, 8.528, 10.083], [8.011, 5.58, 8.284], [2.859, 3.557, 5.822], [8.404, 7.239, 6.328], [6.651, 6.307, 16.596], [5.014, 1.647, 7.298], [6.542, 5.013, 17.628], [1.016, 0.441, 10.626], [6.356, 9.006, 6.225], [0.539, 3.223, 8.02], [4.599, 8.04, 8.024], [6.042, 2.453, 11.116], [9.176, 4.651, 10.654], [3.378, 5.284, 17.754], [5.016, 5.669, 5.974], [3.93, 6.607, 8.45], [9.149, 9.466, 10.499], [1.268, 7.36, 9.318], [2.586, 4.606, 11.777], [9.648, 1.973, 6.291], [4.716, 5.544, 7.552], [3.761, 10.128, 10.766], [10.43, 6.488, 9.008], [6.643, 5.344, 5.89], [5.637, 10.237, 8.814], [2.336, 6.854, 8.208], [2.965, 3.714, 7.434], [6.07, 1.26, 8.445], [7.274, 3.227, 11.797], [5.375, 10.106, 10.486], [10.417, 3.417, 6.501], [4.815, 8.59, 6.494], [8.413, 6.602, 14.086], [9.85, 0.458, 8.534], [7.324, 7.771, 13.712], [2.77, 10.392, 15.013], [2.65, 1.71, 12.15], [1.885, 6.999, 10.806], [3.967, 4.629, 5.228], [7.546, 1.38, 7.798], [0.984, 8.976, 9.099], [4.427, 10.157, 15.197], [3.644, 0.997, 6.709], [3.87, 9.921, 6.279], [9.304, 4.615, 6.27], [4.687, 3.174, 11.59], [1.226, 3.705, 5.519], [8.994, 5.882, 9.58], [8.648, 4.061, 12.105], [8.76, 9.914, 6.452], [3.258, 1.998, 5.463], [10.479, 10.087, 9.719], [5.138, 9.686, 13.852], [6.058, 2.48, 9.501], [8.317, 5.349, 13.098], [1.97, 9.567, 12.587], [2.073, 2.758, 8.386], [1.41, 7.725, 20.086], [3.149, 9.159, 21.951], [8.497, 3.613, 18.12], [2.913, 7.608, 14.472], [1.396, 8.045, 22.236], [5.012, 7.759, 20.053], [1.43, 2.535, 20.033], [6.71, 7.453, 17.833], [1.389, 10.447, 20.014], [8.56, 8.762, 16.404], [10.141, 10.202, 18.152], [9.846, 7.373, 14.309], [3.051, 1.15, 19.655], [3.165, 6.427, 19.647], [6.477, 2.528, 18.081], [10.147, 0.132, 23.339], [8.396, 4.229, 23.765], [4.894, 4.229, 23.772], [4.813, 1.12, 15.85], [8.398, 1.423, 23.714], [1.399, 9.483, 23.763], [4.902, 2.588, 20.123], [10.071, 7.64, 18.276], [10.316, 10.445, 14.453], [10.146, 9.159, 21.95], [8.395, 9.481, 23.765], [4.896, 6.672, 23.715], [3.148, 5.379, 23.341], [10.144, 1.382, 21.754], [3.149, 0.128, 23.342], [1.394, 6.673, 23.708], [6.785, 10.362, 17.935], [1.392, 1.425, 23.712], [10.145, 1.066, 19.702], [8.419, 9.104, 18.355], [8.367, 2.84, 16.272], [6.647, 0.13, 23.341], [3.149, 3.909, 21.95], [8.395, 2.794, 22.239], [8.325, 2.545, 19.99], [6.643, 3.91, 21.952], [3.148, 1.382, 21.759], [4.897, 9.48, 23.768], [1.279, 3.693, 18.164], [6.641, 6.633, 21.759], [8.361, 0.018, 19.927], [6.644, 9.161, 21.949], [1.478, 5.225, 19.638], [10.146, 6.631, 21.755], [8.395, 8.044, 22.239], [6.645, 5.378, 23.343], [1.323, 9.041, 18.403], [4.943, 5.238, 19.862], [1.374, 9.026, 14.38], [7.602, 0.827, 14.663], [6.687, 6.406, 19.695], [1.399, 4.231, 23.765], [3.148, 6.632, 21.758], [4.9, 1.423, 23.717], [8.028, 6.146, 15.694], [8.398, 6.67, 23.709], [4.887, 3.821, 18.474], [10.166, 6.228, 19.635], [10.148, 3.907, 21.95], [4.896, 8.042, 22.24], [1.398, 2.793, 22.238], [10.148, 5.379, 23.338], [2.667, 0.081, 17.88], [6.644, 1.158, 19.647], [8.232, 7.792, 20.064], [4.896, 2.792, 22.242], [6.645, 1.384, 21.757], [8.36, 9.486, 14.504], [1.217, 8.294, 16.391], [9.649, 3.101, 12.922], [3.158, 7.892, 18.247], [5.364, 6.44, 15.629], [4.825, 0.105, 19.73], [10.173, 2.444, 18.239], [6.781, 1.42, 16.348], [2.709, 1.54, 16.295], [4.991, 9.121, 18.315], [3.255, 2.646, 18.151], [4.64, 8.963, 16.298], [3.319, 7.004, 16.343], [5.07, 7.645, 13.742], [10.139, 4.958, 17.859], [9.363, 1.966, 14.601], [1.423, 3.061, 16.238], [9.938, 7.339, 16.333], [8.336, 5.213, 19.631]]}, "structure_after_r2SCAN": {"cell_angstrom": [10.5, 10.5, 29.0], "elements": "O Si O Si O O O Si O O Si Si O O Si Si O Si O Si O O O O O O Si O O Si Si O Si O O O O O O O O O Si O Si Si Si Si O O O O O O O O Si Si O O O O Si Si O O Si O O O O Si O O Hf O Hf O O O O O O O Hf Hf O Hf O O O O O O O O O O O Hf O Hf O O O Hf Hf O Hf O Hf O O O O Hf O O O O O Hf Hf Hf O Hf O Hf O O O O O Hf Hf O Hf Hf Hf O Hf O Hf O In O O O O O O Mg In In O O In In O In O Mg O", "tags": "1001101011100111000101100011100111001000000110010111100010001011001111101211211111111112221221112222222121112221222121212221111122212112222111221111111111111111111", "positions_angstrom": [[6.03, 0.858, 11.37], [8.084, 5.656, 6.655], [2.458, 1.23, 7.852], [2.342, 0.249, 11.447], [4.076, 6.007, 9.933], [4.621, 7.228, 5.56], [2.556, 2.904, 9.879], [8.967, 0.831, 7.24], [4.154, 6.511, 12.381], [6.423, 8.914, 10.831], [3.069, 3.111, 11.386], [7.81, 8.662, 6.857], [7.625, 8.585, 8.49], [8.253, 7.055, 10.479], [3.134, 6.051, 11.266], [7.854, 8.56, 10.078], [8.011, 5.58, 8.284], [2.859, 3.557, 5.822], [8.404, 7.239, 6.328], [6.333, 6.632, 16.4], [5.014, 1.647, 7.298], [6.163, 5.35, 17.445], [1.029, 0.544, 10.508], [6.356, 9.006, 6.225], [0.539, 3.223, 8.02], [4.599, 8.04, 8.024], [6.031, 2.478, 11.116], [9.137, 4.701, 10.664], [2.904, 5.551, 17.497], [5.016, 5.669, 5.974], [3.93, 6.607, 8.45], [9.16, 9.493, 10.51], [1.261, 7.362, 9.305], [2.533, 4.592, 11.77], [9.648, 1.973, 6.291], [4.716, 5.544, 7.552], [3.764, 10.163, 10.767], [10.43, 6.488, 9.008], [6.643, 5.344, 5.89], [5.637, 10.237, 8.814], [2.336, 6.854, 8.208], [2.965, 3.714, 7.434], [6.07, 1.26, 8.445], [7.24, 3.28, 11.794], [5.381, 10.137, 10.478], [10.417, 3.417, 6.501], [4.815, 8.59, 6.494], [8.161, 6.847, 13.904], [9.85, 0.458, 8.534], [7.089, 8.028, 13.527], [2.414, 10.585, 14.799], [2.613, 1.725, 12.144], [1.859, 6.997, 10.798], [3.967, 4.629, 5.228], [7.546, 1.38, 7.798], [0.984, 8.976, 9.099], [4.064, 10.4, 14.988], [3.644, 0.997, 6.709], [3.87, 9.921, 6.279], [9.304, 4.615, 6.27], [4.666, 3.171, 11.608], [1.226, 3.705, 5.519], [8.985, 5.91, 9.574], [8.551, 4.201, 12.119], [8.76, 9.914, 6.452], [3.258, 1.998, 5.463], [10.486, 10.102, 9.703], [4.87, 9.923, 13.693], [6.03, 2.48, 9.502], [8.08, 5.54, 12.998], [1.794, 9.607, 12.423], [2.073, 2.758, 8.386], [0.967, 8.067, 19.866], [2.695, 9.535, 21.72], [8.032, 3.986, 17.935], [2.597, 7.814, 14.266], [0.943, 8.421, 22.006], [4.586, 8.133, 19.832], [1.032, 2.905, 19.789], [6.374, 7.787, 17.617], [0.966, 10.801, 19.788], [8.19, 9.08, 16.166], [9.733, 10.54, 17.919], [9.611, 7.59, 14.132], [2.623, 1.507, 19.428], [2.722, 6.739, 19.434], [6.003, 2.854, 17.845], [9.694, 0.508, 23.108], [7.942, 4.606, 23.534], [4.441, 4.605, 23.542], [4.424, 1.388, 15.605], [7.945, 1.8, 23.483], [0.945, 9.86, 23.532], [4.398, 2.975, 19.878], [9.638, 7.978, 18.073], [10.05, 10.632, 14.292], [9.692, 9.536, 21.719], [7.942, 9.858, 23.534], [4.442, 7.048, 23.485], [2.694, 5.755, 23.11], [9.69, 1.758, 21.524], [2.695, 0.505, 23.111], [0.94, 7.05, 23.477], [6.335, 10.69, 17.733], [0.939, 1.801, 23.481], [9.713, 1.375, 19.487], [7.981, 9.443, 18.094], [7.976, 3.201, 16.144], [6.193, 0.506, 23.111], [2.696, 4.286, 21.72], [7.941, 3.17, 22.008], [7.819, 2.917, 19.791], [6.189, 4.287, 21.721], [2.695, 1.759, 21.528], [4.444, 9.857, 23.538], [0.818, 3.997, 17.93], [6.188, 7.009, 21.529], [7.931, 0.38, 19.683], [6.19, 9.537, 21.718], [1.046, 5.547, 19.401], [9.693, 7.008, 21.524], [7.942, 8.421, 22.008], [6.192, 5.755, 23.112], [0.9, 9.352, 18.167], [4.503, 5.605, 19.587], [0.996, 9.168, 14.158], [7.446, 1.202, 14.558], [6.262, 6.774, 19.473], [0.946, 4.608, 23.534], [2.694, 7.009, 21.527], [4.446, 1.8, 23.487], [7.73, 6.452, 15.538], [7.944, 7.047, 23.478], [4.434, 4.152, 18.217], [9.744, 6.574, 19.423], [9.694, 4.284, 21.719], [4.443, 8.419, 22.01], [0.945, 3.17, 22.007], [9.694, 5.756, 23.108], [2.32, 0.346, 17.686], [6.212, 1.505, 19.416], [7.785, 8.177, 19.854], [4.442, 3.169, 22.011], [6.192, 1.761, 21.527], [8.026, 9.826, 14.257], [0.854, 8.549, 16.207], [9.568, 3.376, 13.036], [2.736, 8.174, 18.042], [5.048, 6.735, 15.448], [4.391, 0.478, 19.559], [9.708, 2.812, 18.113], [6.392, 1.797, 16.078], [2.294, 1.744, 16.04], [4.5, 9.503, 18.117], [2.793, 2.952, 17.831], [4.268, 9.228, 16.112], [2.965, 7.261, 16.139], [4.803, 7.892, 13.572], [9.726, 5.295, 17.627], [9.31, 2.257, 14.729], [0.751, 3.049, 15.994], [9.556, 7.616, 16.146], [7.923, 5.596, 19.447]]}, "run_times": ["melt and quench of 2 cells with the learned potential PET-MAD, 64 runs (163 atoms): 2,043 to 5,865 s each on 4 vCPUs (AMD EPYC, Intel Xeon).", "r²SCAN relaxation, 128 runs (163 atoms): 87 to 713 s each on 16 vCPUs (AMD EPYC, Intel Xeon).", "HSE06 single point, 4 runs (163 atoms): 634 to 851 s each on 16 vCPUs (AMD EPYC, Intel Xeon)."]}